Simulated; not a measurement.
{"formula": "LaMg2", "space_group": "P6/mmm", "property": "Bader charges", "method": {"name": "r²SCAN, with Bader's analysis of the density", "program": "our DFT code", "known_error": "In our tests on over 100 crystals, our DFT code's and VASP's mean charges of an element differed by 0.01 e in the median, and by about 0.3 e at most, in perchlorates, where our DFT code's match a calculation with all the electrons."}, "notes": ["A Bader charge is not an oxidation state: in a salt it's usually smaller, and in an alloy it also counts how the atoms share the space.", "Our own script averages the atoms' charges, and gives any maximum of the density on a bond between two like atoms of a non-metal or metalloid to those atoms.", "Electrons between the atoms, as in an electride, count as an atom's unless the density has a maximum there."], "values": {"mean_charges_e": {"La": 0.49, "Mg": -0.25}, "mean_basin_volumes_Å3": {"La": 32.3, "Mg": 26.5}}, "structure": {"cell": {"a": 5.388, "c": 3.395}, "sites": [["La", "1a", 0, 0, 0], ["Mg", "2d", "1/3", "2/3", 0.5]], "relaxed_in": "r²SCAN", "starting_structure": "a calculated one from the Alexandria database"}, "ground_state": {"method": "r²SCAN", "program": "our DFT code", "energy_above_hull_meV_per_atom": 32, "magnetic_order": "none"}, "notes_on_the_results": {"notes": ["The remaining notes are on the crystal's structure and ground state.", "The crystal lies 32 meV per atom above another structure of this formula, a measured one (COD 2206344) in space group Fd-3m."]}, "run_times": {"this_property": ["Our DFT code, r²SCAN single point with Bader charges (3 atoms, 2,940 k-points): 16 s on 4 vCPUs (Intel Xeon)."]}}